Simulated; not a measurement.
{"formula": "Au2Zn2In", "space_group": "I4/mmm", "property": "relaxed structure and formation energy", "method": {"name": "r²SCAN", "program": "dft", "known_error": "On alloys and other crystals with few anions or none in our tests, it missed measured formation enthalpies by 0.05 eV per atom and volumes by 1.5% on average. Its competing phases and elements may have used any of our builds. Put on one zero, their energies agreed within 0.13 meV per atom in nine of ten, but about one magnetic run in fifty ended in another state."}, "notes": ["A learned potential took the relaxation's first steps, and DFT finished it. No distortion of lower symmetry was looked for, except any that an order of spins or orbitals brings, so the crystal may be unstable against one.", "The values with spin–orbit coupling rest on a further run, with no atom moved. All the others leave it out.", "The hull is built from a list of measured and predicted phases of these elements, in the same method. Most of those were relaxed by a learned potential and then loosely by DFT, which in a few left the potential's cell as it was.", "In our tests the cohesive energies of 22 transition metals missed by 0.4 eV per atom on average, and a compound carries its elements' errors in proportion.", "The states at the Fermi level are averaged over about 0.1 eV.", "The formation energy is relative to fcc Au, hcp Zn and tetragonal In.", "Our list of phases has no other structure of this formula, so none was compared."], "structure": {"cell": {"a": 3.733, "c": 13.183}, "sites": [["Au", "4e", 0, 0, 0.3924], ["Zn", "4d", 0, 0.5, 0.25], ["In", "2a", 0, 0, 0]], "relaxed_in": "r²SCAN", "before_relaxation": {"source": "a calculated one from the Alexandria database", "space_group": "I4/mmm", "cell": {"a": 3.787, "c": 13.331}, "sites": [["Au", "4e", 0, 0, 0.3929], ["Zn", "4d", 0, 0.5, 0.25], ["In", "2a", 0, 0, 0]]}}, "values": {"formation_energy_eV_per_atom": -0.188, "energy_above_hull_meV_per_atom": 58, "cohesive_energy_eV_per_atom": 2.63, "band_gap_eV": 0.0, "states_at_fermi_level_per_eV_per_atom": 0.33, "unenhanced_sommerfeld_coefficient_mJ_per_K2_per_mol_of_atoms": 0.77, "density_g_per_cm3": 11.56, "volume_Å3_per_atom": 18.37, "magnetic_order": "none", "formation_energy_with_spin_orbit_eV_per_atom": -0.197, "band_gap_with_spin_orbit_eV": 0.0, "states_at_fermi_level_with_spin_orbit_per_eV_per_atom": 0.33, "dimensions_of_bonding": 3, "is_polar": false, "nearest_neighbours_Å": {"Zn–Zn": 2.64, "Au–Zn": 2.65, "Au–In": 3.0}, "neighbours": {"Au": "4 Zn at 2.65 Å, 1 Au at 2.84 Å and 4 In at 3.00 Å", "Zn": "4 Zn at 2.64 Å and 4 Au at 2.65 Å", "In": "8 Au at 3.00 Å [distorted cube]"}, "shortest_distances_of_other_pairs_Å": {"In–In": 3.73, "Zn–In": 3.79}, "lowest_mixture_of_other_formulas": [{"formula": "AuZn", "space_group": "P2_13", "share_of_atoms": 0.5, "formation_energy_eV_per_atom": -0.232, "structure_is_by_analogy": true}, {"formula": "AuIn2", "space_group": "Fm-3m", "share_of_atoms": 0.3, "formation_energy_eV_per_atom": -0.312, "structure_is_from": "the Materials Project"}, {"formula": "AuZn3", "space_group": "Pm-3n", "share_of_atoms": 0.2, "formation_energy_eV_per_atom": -0.18, "structure_is_from": "the Materials Project"}], "energy_above_that_mixture_meV_per_atom": 58}, "notes_on_the_results": {"notes": ["The AuZn in the mixture lies 10 meV per atom below a measured form, which is in space group Pm-3m (COD 1510322).", "No lower state came from starting with parallel or opposed spins."]}, "run_times": {"relaxation_and_ground_state": ["The learned potential PET-MAD, first guess at the structure, which DFT may not use (5 atoms): 10 s on 4 vCPUs (AMD EPYC).", "r²SCAN single point, 10 runs: from 6 s (5 atoms, 400 k-points, light settings) to 19 s (10 atoms, 200 k-points, spin-polarised, light settings) on 4 vCPUs (AMD EPYC), summing to 94 s.", "r²SCAN single point (10 atoms, 288 k-points, spin-polarised, light settings): 11 s on 16 vCPUs (AMD EPYC).", "r²SCAN relaxation (5 atoms, 400 k-points, 5 steps): 11 s on 4 vCPUs (AMD EPYC).", "r²SCAN relaxation (5 atoms, 1,125 k-points, 4 steps): 11 s on 16 vCPUs (AMD EPYC).", "r²SCAN single point with band energies (5 atoms, 512 k-points, bands at 223 k-points): 23 s on 4 vCPUs (AMD EPYC).", "r²SCAN single point with density of states (5 atoms, 243 k-points, 1,944-point k-mesh for the density of states): 13 s on 4 vCPUs (AMD EPYC).", "r²SCAN+SOC single point with density of states (5 atoms, 243 k-points, 1,944-point k-mesh for the density of states): 12 s on 16 vCPUs (AMD EPYC).", "Together these used 19 vCPU-minutes."]}}